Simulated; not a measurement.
{"formula": "K2Mg(SO4)2·2H2O", "space_group": "P-1", "property": "effective masses", "method": {"name": "r²SCAN without spin–orbit coupling or phonons, as the bare bands' conductivity masses, averaged over each edge's carriers at 300 K", "program": "The DFT code and BoltzTraP2 26.3.1", "known_error": "We have no test on bands as narrow as its holes', whose masses depend strongly on the functional, and whose real carriers often hop as small polarons, while in our tests the electrons' masses of 12 semiconductors were 8% off HSE06's."}, "notes": ["A carrier's mass is the harmonic mean over directions.", "The distance to the next band is the least at one k-point, among the states within 0.1 eV of the edge.", "Coordinates of k are in the reciprocal axes of the conventional cell.", "The remaining notes are on the crystal's structure and ground state.", "The gap in r²SCAN is typically 20 to 30% too narrow, by our tests."], "structure": {"cell": {"a": 5.414, "b": 6.414, "c": 7.433, "alpha": 112.66, "beta": 93.9, "gamma": 110.63}, "sites": [["K", "2i", 0.3475, 0.7143, 0.2508], ["Mg", "1a", 0, 0, 0], ["H", "2i", 0.0823, 0.1503, 0.7051], ["H", "2i", 0.0841, 0.142, 0.3897], ["S", "2i", 0.3293, 0.6604, 0.7683], ["O", "2i", 0.0335, 0.9872, 0.2693], ["O", "2i", 0.1316, 0.7112, 0.8912], ["O", "2i", 0.2211, 0.3868, 0.6464], ["O", "2i", 0.3665, 0.787, 0.6401], ["O", "2i", 0.4096, 0.2624, 0.0921]], "relaxed_in": "r²SCAN", "starting_structure": "a calculated one from the Open Quantum Materials Database"}, "values": {"electron_mass_mₑ": 0.52, "electron_masses_by_direction_mₑ": {"at 12° from [111]": 0.49, "at 8° from [11−1]": 0.52, "at 15° from a": 0.54}, "electron_density_of_states_mass_mₑ": 0.51, "effective_density_of_conduction_states_at_300_K_per_cm3": 9.2e+18, "conduction_bottom_at": "Γ", "distance_to_the_next_conduction_band_eV": 2.41, "hole_mass_mₑ": 7.6, "hole_masses_by_direction_mₑ": {"at 13° from a": 4.0, "at 13° from the normal to the ab plane": 8.9, "at 17° from b": 30}, "hole_density_of_states_mass_mₑ": 10, "effective_density_of_valence_states_at_300_K_per_cm3": 8.4e+20, "valence_top_at": "near k = (0.01, 0.21, −0.36)", "distance_to_the_next_valence_band_eV": 0.04}, "ground_state": {"method": "r²SCAN", "program": "dft", "energy_above_hull_meV_per_atom": 6, "magnetic_order": "none"}, "run_times": {"this_property": ["r²SCAN single point with band energies, 5 runs (19 atoms, 60 k-points): from 10 s (bands at 237 k-points) to 14 s (bands at 320 k-points) on 16 vCPUs (Intel Xeon), summing to 62 s.", "r²SCAN single point with band energies (19 atoms, 60 k-points, bands at 1 k-point): 13 s on 4 vCPUs (Intel Xeon).", "BoltzTraP2, band interpolation and Boltzmann transport (19 atoms, 7 bands, 638 irreducible k-points): 9 s on 4 vCPUs (AMD EPYC).", "Together these used 18 vCPU-minutes."]}}